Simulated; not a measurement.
{"formula": "LaMgTe2", "space_group": "Amm2", "property": "plasma frequency and Fermi velocity", "method": {"name": "r²SCAN+rVV10", "program": "The DFT code and BoltzTraP2 26.3.1", "known_error": "In our tests on 28 metals, its plasma frequencies missed the measured ones by 13% in the median and were mostly too high, most of all in the magnets Fe and FeSn, at 1.7 and 2.6 times the measured."}, "notes": ["BoltzTraP2 interpolated the bands from 638 irreducible k-points. The sums over the Fermi surface are at 300 K, without spin–orbit coupling, averaged over magnetic domains. The plasma frequency is Drude's, unscreened. All electrons are taken to have one mean free path λ, which isn't calculated. Correlations that make electrons heavier are left out.", "These are the figures of the magnetic order that is given, and can change much with that order."], "caution": "Some of these results are doubtful; see the notes after them.", "values": {"plasma_frequency_eV": 0.71, "rms_fermi_velocity_1e5_m_per_s": 2.28, "resistivity_times_mean_free_path_1e-16_ohm_m2": 244, "lowest_plasma_frequency_eV": 0.27, "highest_plasma_frequency_eV": 0.85, "resistivity_times_mean_free_path_along_best_axis_1e-16_ohm_m2": 170, "resistivity_times_mean_free_path_along_worst_axis_1e-16_ohm_m2": null}, "structure": {"cell": {"a": 4.493, "b": 4.273, "c": 12.684}, "sites": [["La", "2a", 0, 0, 0], ["Mg", "2b", 0.5, 0, 0.2183], ["Te", "2a", 0, 0, 0.703], ["Te", "2b", 0.5, 0, 0.4361]], "relaxed_in": "r²SCAN+rVV10", "starting_structure": "a calculated one from the Alexandria database"}, "ground_state": {"method": "r²SCAN+rVV10", "program": "dft", "energy_above_hull_meV_per_atom": 52, "magnetic_order": "antiferromagnetic"}, "notes_on_the_results": {"notes": ["The plasma frequency is 0.85 eV along a, 0.84 along b and 0.27 along c, with a root mean square of 0.71. On their own k-mesh, these sums have 0.11 states per eV and atom at the Fermi level.", "The resistivity times λ is 170 × 10⁻¹⁶ Ω m² along b, 178 along a and 1300 along c, with a harmonic mean of 244. A product of over 999 isn't given as a value, since it is only rough, and the k-mesh's noise can make it far too low.", "In this method it has few carriers, whose number rests on a slight overlap of the bands, so these figures are only rough.", "The remaining notes are on the crystal's structure and ground state.", "Only some starts reach its moments, and DFT often gives such a metal moments that the real one lacks, so this one's may not be real.", "The ground state's bands, in r²SCAN+rVV10, touch or overlap only slightly, and that functional can close a real gap."]}, "run_times": {"this_property": ["r²SCAN+rVV10 single point with band energies, 5 runs (8 atoms, 880 k-points, spin-polarised): from 49 s (bands at 320 k-points) to 2.5 min (bands at 638 k-points) on 16 vCPUs, summing to 7.9 min.", "BoltzTraP2, band interpolation and Boltzmann transport, 3 runs (8 atoms, 4 bands): from 2 s (248 irreducible k-points) to 4 s (638 irreducible k-points) on 4 vCPUs (Intel Xeon), summing to 9 s.", "Together these used 2.1 vCPU-hours."]}}